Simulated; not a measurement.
{"series": "Al(MeCp)I* (MeCp is methylcyclopentadienyl, C6H7), on the clean faces of conductors", "what_changes": "the face", "about": "These values are gathered from the members' own records, and the series may have further members that aren't given here. A pair of members is compared in the methods that have both. The methods disagree on it if two put it in opposite orders, each by more than any stated margin, and it's otherwise too close to tell if one is within that margin. Signs are counted likewise. A percentage is null where the mean size is within the margin. Agreement between methods doesn't show that they're right.", "quantities": [{"quantity": "the energy of Al(solid) + 6 CH4(g) + HI(g) → Al(MeCp)I* + 9 H2(g), in eV", "methods_and_checks": ["Plane-wave PAW DFT. rev-vdW-DF2 made the structures and vibrations, from starts that learned potentials proposed, and r²SCAN+rVV10, optB88-vdW and RPBE are single points on those structures. optB88-vdW is close kin to rev-vdW-DF2, so their agreement shows little, and RPBE has no dispersion, so it binds large fragments too weakly. A star marks what is adsorbed. Each fragment is alone in its cell on a clean face, where a film that grows is crowded and rough. Energies are electronic, with no zero-point energy unless they say so. Against 9 binding energies of H, O and small molecules on Ru, Rh and Ir, derived from measurements, the mean absolute error was 0.33 eV (29% of the mean size) in rev-vdW-DF2, 0.49 (43%) in r²SCAN+rVV10, 0.33 (29%) in optB88-vdW and 0.29 (25%) in RPBE. In rev-vdW-DF2, all of them were too strong. RPBE's error is mostly that of NH₃ and two alkanes, which it binds too weakly or not at all. In rev-vdW-DF2, 7 differences between them of over 0.2 eV (0.61 on average) were 25% off, and 100% had the right sign. So rev-vdW-DF2 missed our pass mark (0.2 eV and 25%, with differences under 50% off and 85% right in sign). Trends between faces are barely tested. No measured case had a halogen, a precursor or a large ligand, or was on Mo or a compound. In all 26 whole reactions that were checked against tabulated enthalpies (of metal halides, carbonyls and RuO₄), all four methods put the way from the gaseous precursor to the film too far uphill, by a mean 1.6 to 1.9 eV a molecule (47% to 57% of the mean size). Their spread doesn't show this error, and how it's shared among the steps is unknown."], "members": [{"member": "Al₃Sc(111)", "rev-vdW-DF2": 3.65, "r²SCAN+rVV10": 4.41, "optB88-vdW": 3.48, "RPBE": 5.61}, {"member": "D0₂₃-ZrAl₃(110)", "note": "In DFT 3 of its 6 starts didn't stay whole, and the lowest of those became Al(MeCp)* + I*, so this minimum may be a high and short-lived one, whose energy is no guide to how strongly the face binds it.", "rev-vdW-DF2": 3.49, "r²SCAN+rVV10": 4.26, "optB88-vdW": 3.36, "RPBE": 5.48}], "agreement": {"margin": 0.05, "all methods but RPBE": {"on_each_member's_sign": {"agree": 2, "disagree": 0}, "on_each_pair's_order": {"agree": 1, "disagree": 0}}, "all methods": {"on_each_member's_sign": {"agree": 2, "disagree": 0}, "on_each_pair's_order": {"agree": 1, "disagree": 0}}, "r²SCAN+rVV10 against rev-vdW-DF2": {"on_each_member's_sign": {"agree": 2, "disagree": 0}, "on_each_pair's_order": {"agree": 1, "disagree": 0}, "mean_difference": 0.765, "mean_absolute_difference_as_percent_of_the_mean_size": 21.4, "mean_absolute_difference_in_changes_between_members_as_percent_of_their_mean_size": 6.2}, "optB88-vdW against rev-vdW-DF2": {"on_each_member's_sign": {"agree": 2, "disagree": 0}, "on_each_pair's_order": {"agree": 1, "disagree": 0}, "mean_difference": -0.15, "mean_absolute_difference_as_percent_of_the_mean_size": 4.2, "mean_absolute_difference_in_changes_between_members_as_percent_of_their_mean_size": 25.0}, "RPBE against rev-vdW-DF2": {"on_each_member's_sign": {"agree": 2, "disagree": 0}, "on_each_pair's_order": {"agree": 1, "disagree": 0}, "mean_difference": 1.98, "mean_absolute_difference_as_percent_of_the_mean_size": 55.3, "mean_absolute_difference_in_changes_between_members_as_percent_of_their_mean_size": 18.7}}}]}